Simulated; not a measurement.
{"formula": "AgScO2", "space_group": "R-3m", "property": "point defect", "of": {"defect": "Ag vacancy"}, "method": {"name": "HSE06 supercell at one k-point, with the atoms held where r²SCAN left them after a search in PBEsol, and corrected for its size", "program": "VASP 6.6.1, with our DFT code for the band gap and the permittivities, and pydefect 0.10.1 for the correction", "known_error": "This sort of defect wasn't checked systematically, but donors' levels deeper than 0.1 eV were 0.3 eV from measured ones on average, and anion vacancies' 0.5 eV."}, "notes": ["Charges from +1 to −1 were calculated, in a supercell of 64 atoms whose images lie 9.7 Å apart. There, at one mean-value k-point, away from Γ, VASP relaxed seven defect structures with PBEsol, and then, with r²SCAN, the best at each charge that the defect held. A relaxation stops, often at its first step in the second functional, once it is predicted to gain under 4 meV more in the first or 8 meV in the second, and that gain is counted. One that runs out of steps may have up to 50 meV left. The size correction (after Kumagai and Oba) uses a static permittivity of 8.4 to 14.1 by axis.", "The remaining notes are on the crystal's structure and ground state.", "r²SCAN puts Cu's and Ag's filled d levels too high, so such a compound's gap is typically 0.8 to 1.5 eV too narrow, and can close."], "caution": "Some of these results are doubtful; see the notes after them.", "values": {"host_band_gap_eV": 3.51, "stable_charges": [0, -1], "transition_levels": [{"charges": "0/-1", "above_valence_band_eV": null, "below_conduction_band_eV": null}]}, "structure": {"cell": {"a": 3.204, "c": 18.604}, "sites": [["Ag", "3a", 0, 0, 0], ["Sc", "3b", 0, 0, 0.5], ["O", "6c", 0, 0, 0.1116]], "relaxed_in": "r²SCAN", "starting_structure": "a calculated one from the Materials Project"}, "ground_state": {"method": "r²SCAN", "program": "our DFT code", "energy_above_hull_meV_per_atom": 0, "magnetic_order": "none"}, "notes_on_the_results": {"notes": ["VASP then ran HSE06 on three of the defect's structures and on the perfect cell, with the atoms held. Those are the states that were stable in r²SCAN or might become so, and the hybrid hasn't tested any other charge. The valence-band top is the perfect cell's highest level, moved by r²SCAN's step from its k-point to the true top, and the gap of 3.5 eV is HSE06's by our DFT code.", "A carrier is widely spread in the hybrid. In so small a cell its exchange with itself and the size correction then make its level too deep, so that isn't settled. In our tests such acceptors came out 0.15 to 0.35 eV deeper than measured.", "As the Fermi level rises through the gap, the defect's charge goes from 0 to −1. (0/−1) isn't settled, and came out 0.15 eV above the valence-band top and 3.37 eV below the conduction-band bottom. No positive state was found to be stable in the gap.", "Counting from the valence-band top, the study from r²SCAN's energies, in the same gap, has (0/−1) shallow, about 0.07 eV from the valence-band top by a hydrogen-like model.", "At a charge of −1, its 2 nearest O (at first 2.08 Å away) move about 0.05 Å outwards. At a charge of 0, with one unpaired electron and 57% of the atoms' spin on eight Ag, its 2 nearest O (at first 2.08 Å away) move by under 0.05 Å on average.", "In HSE06 some of the charge is in a band at a charge of +1, so that state is left out.", "At a charge of 0 a carrier has a wide orbital, which in so small a cell gains up to 0.15 eV too much by exchange with itself, so it may be bound that much less.", "HSE06 often makes so wide a gap too narrow, by a few tenths of an eV or, in the widest, by over 2 eV, so levels may lie further from one edge or both than is given, and one just inside the true gap may be missed."]}, "run_times": {"this_property": ["Our DFT code, r²SCAN single point (4 atoms, 196 k-points): 5 s on 4 vCPUs (AMD EPYC).", "Our DFT code, HSE06 single point with band energies, 2 runs (4 atoms, 196 k-points): 13 s (bands at 1 k-point) and 21 s (bands at 2 k-points) on 16 vCPUs (AMD EPYC).", "Our DFT code, r²SCAN single point with band energies (4 atoms, 432 k-points, bands at 4 k-points): 6 s on 4 vCPUs (AMD EPYC).", "Our DFT code, r²SCAN DFPT Γ-point phonons, permittivity and Born charges with their ground state (4 atoms, 196 k-points, further k-points of its own for the field's response): 20 s on 4 vCPUs (AMD EPYC).", "pydefect, finite-size charge corrections, 12 runs: 2 to 5 s each on 4 vCPUs (AMD EPYC), summing to 41 s.", "Its runs, timed or not, include those on the perfect crystal, and the semilocal search for the defect's structures."]}}